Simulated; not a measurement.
{"step": "Al(CH3)3* → Al(CH3)2* + CH3*", "covered_by": "acac*, 4 in the cell, or 2.4 a nm²", "abbreviations": {"acac": "acetylacetonate, C5H7O2"}, "face": "NiAl(110)", "about": "Part of a network of reactions for the thermal atomic layer deposition of NiAl on itself. The slab was cut from the crystal at rev-vdW-DF2's lattice (a = 2.881 Å), and is 6.2 Å thick, with its lowest 50% of atoms held and Al and Ni outermost. In rev-vdW-DF2 it had the lowest surface energy of 8 endings of 5 low-index faces that aren't polar, each in its smallest cell, at chemical potentials midway between those of the film's equilibria with its two neighbouring solids. In rev-vdW-DF2's tests of this slab with Cl, CO and an adatom, a finer k-mesh than the energies' moved an energy of adsorption by up to 0.02 eV (1.2%), a wider cell (where the site was the same) by 0.01 eV (1.1%), and more held layers by 0.04 eV (2.9%), where the percentages are of those energies' mean size.", "method": "Plane-wave PAW DFT in our DFT code. rev-vdW-DF2 made the structures and vibrations, from starts that learned potentials proposed, and r²SCAN+rVV10, optB88-vdW and RPBE are single points on those structures. optB88-vdW is close kin to rev-vdW-DF2, so their agreement shows little. RPBE has no dispersion, so it binds large fragments too weakly, to the slab and to each other. A star marks what is adsorbed. Energies are electronic, with no zero-point energy unless they say so. PET-MAD ran with D3 dispersion. The slab is Al56Ni56, with its lowest 56 atoms held, in a cell of 1.64 nm² by 25 Å, with a dipole correction. Its k-mesh is 2×2 shifted for structures and 3×3 for energies, which are extrapolated from a Gaussian smearing of 0.2 eV. Each energy had a search for lower electronic states. rev-vdW-DF2's also tested for a magnet, and the other methods have spin only where it found one. In a bond or a structure the slab's atoms are marked (s) and the layer's (l), and z is from the slab's highest atom under the layer alone. Atoms count as bonded within 1.22 times the sum of their covalent radii plus 0.1 Å, and hollows of different stacking aren't told apart. Wavenumbers are with the slab held still, so by the reduced mass the stretch of a bond to one of its atoms is too low, by up to about half where that atom is much the lighter. The layer is held still too, so the stretch of a heavy atom's bond to one of its light atoms can be several times too low. The layer's copies are spectators, and whatever the equation names is added to them. Every structure has that same count, which stay whole on the slab but are arranged anew, and its energy is taken against the layer alone, as its own search arranged it, which needn't be the lowest way. What is added can squeeze the spectators into the rest of a small cell, which can cost more than on a wide face at this coverage. Only a metal atom that is added, bare or in a complex, may bond to spectators, and not if one of its ligands is their like. Any other bond to one counts as another species, and so as another step. Whether such a layer would form, or last at a process's temperature, isn't tested here. Each reactant and product is at its lowest found, in a cell of its own with the whole layer. But Al(CH3)3* was sought by landing the free molecule, so a lower form may lie behind a barrier. A path may pass through such a form, and the values still count from the given one.", "the_layer_alone_in_rev-vdW-DF2": {"copies_by_their_bonds": {"O to 1 Al (×2)": 4}}, "search": "The learned potential PET-MAD began 18 scans and 40 guesses with the bonds half made, tried tops in 64 further arrangements of the spectators, and refined the lowest. DFT tried 3 of its lowest paths, and a lower one may exist. Moves between sites, of the spectators too, are taken to be faster than the step.", "known_errors": ["Against 15 barriers of small molecules on Ru, Rh, Ir and NiAl, derived from measurements (three are those of functionals that match molecular beams, one of them RPBE), the mean absolute error was 0.41 eV (46% of the mean size) in rev-vdW-DF2, 0.50 (55%) in r²SCAN+rVV10, 0.35 (39%) in optB88-vdW and 0.16 (18%) in RPBE. On average rev-vdW-DF2 put the 7 from the gas 0.56 eV (77%) too low, the 5 splittings on the surface 0.29 eV (31%) too low and the 3 recombinations 0.28 eV (22%) too high. In rev-vdW-DF2, 29 differences between them of over 0.2 eV (0.87 on average) were 58% off, and 86% had the right sign. So rev-vdW-DF2 missed our pass mark (0.2 eV and 25%, with differences under 50% off and 85% right in sign). RPBE met it. Trends between faces are barely tested. No measured case had a halogen, a precursor or a large ligand, or was on Mo or a silicide.", "In all 26 whole reactions that were checked against tabulated enthalpies (of metal halides, carbonyls and RuO₄), all four methods put the way from the gaseous precursor to the film too far uphill, by a mean 1.6 to 1.9 eV a molecule (47% to 57% of the mean size). Their spread doesn't show this error, and how it's shared among the steps is unknown.", "That check is of clean faces. Among spectators only two values were checked, water's binding among O on Ru and CO's barrier to burning among O on Rh (with 0.44 of a layer, against the measured 0.5), and the mean absolute error was 0.18 eV (20% of the mean size) in rev-vdW-DF2, 0.33 (37%) in r²SCAN+rVV10, 0.18 (21%) in optB88-vdW and 0.27 (30%) in RPBE. These are too few for a pass.", "A lower arrangement may exist. A fragment that is no step's reactant has seldom had such a start.", "Of 161 random states and tops on covered faces, a search twice as long from another seed found one lower by over 0.1 eV for 29 (18%), by 1.12 eV at most, and only a higher one for 25. It found one for 1 of the 2 that had none.", "In 14 random cases with no spin in the narrower cells, VASP's r²SCAN+rVV10 gave the saddles' heights over their two ends within 0.008 eV of this program's on average (1.0% of their mean size), and 0.04 eV at worst."], "outcome": "The top is a saddle that was converged on DFT's forces, with a negative curvature along its mode. DFT relaxations from its two sides gave the structures before and after it. Those could stop at 0.05 eV/Å, so either may be a shelf and no true minimum.", "top_above_the_reactants_eV": {"covered": {"rev-vdW-DF2": 0.23, "r²SCAN+rVV10": 0.19, "optB88-vdW": 0.31, "RPBE": 0.25, "range": "0.12 eV, 49% of their mean size (0.12 eV without RPBE)"}, "clean": {"rev-vdW-DF2": 0.13, "r²SCAN+rVV10": 0.06, "optB88-vdW": 0.21, "RPBE": 0.19}}, "top_above_the_free_molecule_eV": {"covered": {"rev-vdW-DF2": -0.33, "r²SCAN+rVV10": -0.58, "optB88-vdW": -0.39, "RPBE": 1.47, "range": "2.05 eV, 296% of their mean size (0.25 eV without RPBE)", "signs": "differ, but only by RPBE's"}, "clean": {"rev-vdW-DF2": -0.78, "r²SCAN+rVV10": -1.02, "optB88-vdW": -0.73, "RPBE": 0.24}}, "top_above_the_products_eV": {"covered": {"rev-vdW-DF2": 0.86, "r²SCAN+rVV10": 0.85, "optB88-vdW": 0.89, "RPBE": 0.93, "range": "0.08 eV, 9% of their mean size (0.04 eV without RPBE)"}, "clean": {"rev-vdW-DF2": 0.24, "r²SCAN+rVV10": 0.33, "optB88-vdW": 0.2, "RPBE": 0.27}}, "reaction_energy_eV": {"covered": {"rev-vdW-DF2": -0.63, "r²SCAN+rVV10": -0.66, "optB88-vdW": -0.58, "RPBE": -0.68, "range": "0.10 eV, 16% of their mean size (0.08 eV without RPBE)", "signs": "agree"}, "clean": {"rev-vdW-DF2": -0.11, "r²SCAN+rVV10": -0.26, "optB88-vdW": 0.0, "RPBE": -0.08}}, "rise_of_the_top_from_the_clean_face_eV": {"rev-vdW-DF2": 0.45, "r²SCAN+rVV10": 0.44, "optB88-vdW": 0.34, "RPBE": 1.24, "range": "0.90 eV, 146% of their mean size (0.11 eV without RPBE)", "signs": "agree"}, "entrance": "PET-MAD pressed the molecule through the layer onto the slab and lifted it off in several ways, and DFT relaxed only the highest point of the lowest one or two, with the height of its centre held and springs that keep its bonds from stretching far, which can raise it. A point whose layer then moved by over 0.8 Å is passed over, so the easiest way in may be lower. It lay 6.5 Å from the slab, and at -0.06 eV against the free molecule in rev-vdW-DF2. So no clear barrier over the gas was seen, but the potential may hide one further in. The layer moved by up to 0.4 Å in that relaxation, so a point further in may lie higher.", "rates": {"about": "By transition-state theory, at kT/h over the highest in free energy of the top and the two sides, with no tunnelling, diffusion or count of equivalent paths. Where two fragments meet, a constant is per site, and is to be multiplied by both coverages. The adsorbate's atoms vibrate harmonically on a rigid slab, with imaginary modes and those under 50 cm⁻¹ raised to that, which understates the entropy of what is loosely bound. They leave out the layer's own vibrations and the entropy of its arrangements.", "°C": [200, 300, 400], "forward": {"rev-vdW-DF2_zero_point_change_to_the_top_eV": -0.03, "rev-vdW-DF2_prefactor_over_the_top_at_300_°C_per_s": "9.2e+12", "log10_rate_constant_per_s": {"rev-vdW-DF2": [10.8, 11.2, 11.5], "r²SCAN+rVV10": [11.3, 11.6, 11.8], "optB88-vdW": [9.9, 10.5, 10.9], "RPBE": [10.6, 11.1, 11.4], "range": [1.4, 1.1, 0.9], "range_without_RPBE": [1.4, 1.1, 0.9]}}, "backward": {"rev-vdW-DF2_zero_point_change_to_the_top_eV": 0.0, "rev-vdW-DF2_prefactor_over_the_top_at_300_°C_per_s": "1.8e+12", "log10_rate_constant_per_s": {"rev-vdW-DF2": [3.1, 4.7, 5.8], "r²SCAN+rVV10": [3.2, 4.8, 5.9], "optB88-vdW": [2.8, 4.4, 5.6], "RPBE": [2.4, 4.1, 5.3], "range": [0.8, 0.7, 0.6], "range_without_RPBE": [0.4, 0.4, 0.3]}}, "from_the_gas": {"about": "Of an ideal gas that is trapped at every collision, and then either leaves or takes this step, on 15 sites a nm². It assumes a free way to where the path begins, which may be a ready hole in the layer, so the real chance may be orders of magnitude lower.", "collisions_per_site_and_s_at_10_Pa": [9500.0, 8600.0, 8000.0], "log10_chance_per_collision_if_the_way_in_is_free": {"rev-vdW-DF2": [-3.2, -3.6, -3.9], "r²SCAN+rVV10": [-0.6, -1.5, -2.1], "optB88-vdW": [-2.6, -3.2, -3.6], "RPBE": [-22.4, -19.5, -17.5], "range": [21.8, 18.0, 15.4], "range_without_RPBE": [2.6, 2.1, 1.8]}}}, "in_rev-vdW-DF2": {"apart": {"Al(CH3)3*": "Al to 2 Al and 1 Ni; C to 1 Al", "Al(CH3)2*": "Al to 2 Al and 2 Ni; Al to a spectator's O", "CH3*": "C to 1 Al and 1 Ni"}, "along_the_path": {"before": {"eV_against_the_top_on_the_structures_mesh": -0.05, "parting_Al1–C2_Å": 2.31, "bonded": "Al to 2 Al and 2 Ni; C to 1 Ni"}, "top": {"eV_against_the_top_on_the_structures_mesh": 0.0, "parting_Al1–C2_Å": 2.78, "bonded": "Al to 2 Al and 2 Ni; C to 1 Ni"}, "after": {"eV_against_the_top_on_the_structures_mesh": -0.18, "parting_Al1–C2_Å": 3.68, "bonded": "Al to 2 Al and 1 Ni; C to 1 Al and 2 Ni"}}, "at_the_top": {"bonds_to_the_slab_Å": {"Al1–Ni(s)": [2.42, 2.66], "Al1–Al(s)": [2.9, 3.0], "C2–Ni(s)": [2.08]}, "own_bonds_Å": {"Al1–C6": 2.0, "Al1–C10": 2.0}, "bader_charge_e": 0.04, "bader_charges_e": {"Al1": 1.96, "C2": -0.39, "C6": -0.68, "C10": -0.68}, "work_function_eV": {"the_layer_alone": 3.18, "with_it": 3.16}, "wavenumbers_cm-1": "85i 60 87 115 141 150 170 181 214 224 254 313 379 545 554 582 594 628 635 716 726 1141 1154 1201 1370 1387 1391 1392 1399 1408 2843 2878 2896 2900 2921 2960 2971 2995 3006", "to_the_nearest_spectators_Å": ["H5–H(l) 2.33", "H8–H(l) 2.35", "H13–H(l) 2.55"], "structure_Å": "Al1 0.00 0.00 1.76; C2 -2.06 -1.86 1.61; H3 -2.03 -1.06 2.38; H4 -1.44 -2.68 2.02; H5 -3.11 -2.21 1.65; C6 0.83 -1.38 2.95; H7 1.14 -2.34 2.50; H8 1.73 -0.94 3.41; H9 0.12 -1.60 3.77; C10 -0.53 1.47 3.01; H11 -1.15 2.29 2.62; H12 -0.98 1.07 3.94; H13 0.44 1.91 3.31; Al(s) -1.51 1.59 -0.29; Al(s) 0.90 -1.81 -0.32; Ni(s) 0.83 0.69 -0.41; Ni(s) -1.52 -0.99 -0.19; H(l) -3.65 -2.92 3.80; H(l) 3.82 -0.94 2.36; H(l) 2.95 2.22 2.91"}}, "notes": ["Some of the clean face's values are from a cell of another width.", "In RPBE the reactant lies above the free molecule at this structure, so barriers and rates from that state mean little there."], "run_times": ["a search for a fragment's layers with the learned potential PET-MAD (224 atoms): 5,037 s on 16 vCPUs (AMD EPYC).", "anneals by molecular dynamics, and relaxations with a learned potential, and not DFT (168 atoms): 86 s on one shared H100.", "relaxations with a learned potential, and not DFT (168 atoms): 3 s on one shared H100.", "rev-vdW-DF2 relaxation of a slab in our DFT code, 4 runs (168 atoms): 335 to 505 s each on 16 vCPUs (AMD EPYC).", "rev-vdW-DF2 single point on a slab in our DFT code, with a search for lower electronic states, 4 runs (168 to 181 atoms): 97 to 1,353 s each on 16 vCPUs (AMD EPYC, Intel Xeon).", "a search for a fragment's poses with the learned potential PET-MAD (125 atoms): 1,481 s on 16 vCPUs (Intel Xeon).", "a search for a step's saddles with the learned potential PET-MAD, 2 runs (125 to 181 atoms): 1,194 to 3,224 s each on 16 vCPUs (AMD EPYC).", "a search for a fragment's poses among spectators with the learned potential PET-MAD (181 atoms): 2,568 s on 16 vCPUs (Intel Xeon).", "rev-vdW-DF2 search for a saddle and its ends in our DFT code, with the learned potential PET-MAD choosing the steps (181 atoms): 1,962 s on 16 vCPUs (AMD EPYC).", "r²SCAN+rVV10 single point on a slab in our DFT code, with a search for lower electronic states, 2 runs (168 to 181 atoms): 484 to 1,145 s each on 16 vCPUs (Intel Xeon).", "optB88-vdW single point on a slab in our DFT code, with a search for lower electronic states, 2 runs (168 to 181 atoms): 85 to 328 s each on 16 vCPUs (AMD EPYC, Intel Xeon).", "RPBE single point on a slab in our DFT code, with a search for lower electronic states, 2 runs (168 to 181 atoms): 62 to 69 s each on 16 vCPUs (AMD EPYC).", "rev-vdW-DF2 force constants of an adsorbate by finite differences in our DFT code, 3 runs (181 atoms): 1,259 to 2,337 s each on 16 vCPUs (Intel Xeon)."]}